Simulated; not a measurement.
{"formula": "Zn2FeSbO6", "space_group": "R3", "property": "band gap", "method": {"name": "HSE06, without phonons or spin–orbit coupling, but for the values that name the coupling", "program": "dft", "known_error": "In our tests on 44 magnetic insulators of 3d metals, HSE06 missed the measured gap, mostly an edge of absorption, by 0.7 eV on average, and was usually too wide."}, "notes": ["Whether the gap is direct is judged in the zone of the magnetic cell, which is twice as large as the crystal's primitive cell and folds its bands.", "Excitations within a partly filled d shell can absorb light far below this gap.", "That is with the moments along c, and is only an estimate, since a magnet's band edges may be other states in the two methods.", "The remaining notes are on the crystal's structure and ground state.", "r²SCAN+U can choose the wrong magnetic order, or give one to a crystal that really has none."], "values": {"band_gap_eV": 3.63, "gap_type": "indirect", "least_direct_gap_eV": 3.77, "band_gap_with_spin_orbit_eV": 3.62, "sizes_of_the_largest_moments_within_atomic_spheres_μB": {"Fe": 4.05, "O": 0.1}}, "structure": {"cell": {"a": 5.177, "c": 13.759}, "sites": [["Zn", "3a", 0, 0, 0], ["Zn", "3a", 0, 0, 0.4954], ["Fe", "3a", 0, 0, 0.2184], ["Sb", "3a", 0, 0, 0.7135], ["O", "9b", 0.0396, 0.3468, 0.7857], ["O", "9b", 0.0425, 0.6872, 0.2874]], "relaxed_in": "r²SCAN+U (U = 2.5 eV on Fe)", "starting_structure": "a calculated one from the Alexandria database"}, "ground_state": {"method": "r²SCAN+U", "program": "dft", "energy_above_hull_meV_per_atom": 21, "band_gap_eV": 2.53, "band_gap_with_spin_orbit_eV": 2.52, "magnetic_order": "antiferromagnetic"}, "notes_on_the_results": {"notes": ["The gap with spin–orbit coupling is HSE06's, less the 0.01 eV that the coupling takes from the gap in r²SCAN+U on this structure."]}, "run_times": {"this_property": ["HSE06 single point (20 atoms, 32 k-points, spin-polarised): 48 s on 16 vCPUs (AMD EPYC)."]}}